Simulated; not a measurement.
{"formula": "Ta2Sb2S7", "space_group": "Imm2", "property": "point defect", "of": {"defect": "O on S's site", "site": ["S", "4d", 0, 0.1147, 0.8477]}, "method": {"name": "r²SCAN+rVV10 supercell at one k-point, searched from several starting structures in PBEsol, corrected for its size, and set against HSE06's band edges", "program": "VASP 6.6.1, with our DFT code for the band edges and the permittivity, and pydefect 0.10.1 for the correction"}, "notes": ["Charges from +2 to −2 were calculated, in a supercell of 55 atoms whose images lie 12.2 Å apart. There, at one mean-value k-point, away from Γ, VASP relaxed 17 defect structures with PBEsol, and then, with r²SCAN+rVV10, the best at each charge that the defect held. A relaxation stops, often at its first step in the second functional, once it is predicted to gain under 4 meV more in the first or 8 meV in the second, and that gain is counted. One that runs out of steps may have up to 50 meV left. The size correction (after Kumagai and Oba) uses a static permittivity of 10 to 81 by axis. Of three sites it is on the one that is lowest at a charge of 0, by 0.18 and 0.40 eV in PBEsol. Its other charges were started only there, and on another site its levels may differ. Of the four sites that S has, only three were calculated."], "caution": "Some of these results are doubtful; see the notes after them.", "structure": {"cell": {"a": 3.467, "b": 13.276, "c": 12.176}, "sites": [["Ta", "2a", 0, 0, 0], ["Ta", "2b", 0, 0.5, 0.2583], ["Sb", "4d", 0, 0.2009, 0.5314], ["S", "2a", 0, 0, 0.6011], ["S", "4d", 0, 0.1147, 0.8477], ["S", "4d", 0, 0.3072, 0.1767], ["S", "4d", 0, 0.3909, 0.5844]], "relaxed_in": "r²SCAN+rVV10", "starting_structure": "a calculated one from the Alexandria database"}, "values": {"host_band_gap_eV": 0.65, "stable_charges": [1, 0], "transition_levels": [{"charges": "+1/0", "above_valence_band_eV": 0.01, "below_conduction_band_eV": 0.64}], "formation_energy_with_fermi_level_at_valence_band_top_eV": {"+2": 1.17, "+1": 0.84, "0": 0.85}, "formation_energy_with_fermi_level_in_mid_gap_eV": 0.85, "growth_for_these_energies": {"favours_the_defect": "most", "chemical_potentials_from_elements_at_0_K_eV": {"O": -3.35, "S": -0.52}, "in_equilibrium_with": ["the phases into which the crystal would decompose, in its place", "solid TaS₂ from the Materials Project", "solid Ta₂O₅ (structure by analogy)", "solid Ta₂₇S₅₀ from the Materials Project"]}, "unpaired_electrons": {"+1": 1, "0": 0}}, "ground_state": {"method": "r²SCAN+rVV10", "program": "our DFT code", "energy_above_hull_meV_per_atom": 108, "magnetic_order": "none"}, "notes_on_the_results": {"notes": ["Aligned by the mean electrostatic potential, HSE06's valence-band top lies 0.13 eV below r²SCAN+rVV10's, and its conduction-band bottom 0.16 eV above r²SCAN+rVV10's, whose gap is 0.36 eV with the supercell's settings. These values leave out spin–orbit coupling, which narrows the ground state's gap by 0.02 eV. Unless it is said below, a deep level stays put while those edges move, so its depth changes by that edge's shift.", "At a charge of 0, it has 3 Ta at 2.03 to 2.15 Å and 2 S at 2.90 Å, where S had 3 Ta at 2.40 to 2.55 Å and 2 S at 2.90 Å, and lies 0.6 Å off the site. At a charge of +1, with one unpaired electron and 65% of the atoms' spin on five Ta, it has 3 Ta at 2.01 to 2.17 Å and 2 S at 2.92 Å, where S had 3 Ta at 2.40 to 2.55 Å and 2 S at 2.90 Å, and lies 0.6 Å off the site.", "These energies put the crystal 108 meV per atom above its competing phases of other formulas, so it is taken as level with them, which narrows the chemical potentials' range or fixes them.", "O₂ is taken as no richer than at 1000 K and 1 bar, and all else is at 0 K. No growth is in equilibrium with so unstable a crystal. Its own atoms' chemical potentials are on average 0.11 eV higher than those that are used, and one element's may be many times that, which would shift the formation energies, but not the levels.", "At a charge of +2, where it isn't stable, the last carriers may be the band's own, which only so small a cell holds near the defect. The level (+1/0) lies inside r²SCAN's own valence band, and would leave the gap if it moved with that edge to HSE06's. The level (+1/0) lies so near the valence-band top that the charge +1 may not be stable. An electron that might trap itself beside it wasn't sought. Only the nearest neighbours are listed, so longer bonds may be left out.", "The remaining notes are on the crystal's structure and ground state.", "In r²SCAN+rVV10, a gap as narrow as this crystal's is often half the real one, or less."], "on_the_method": {"known_error": "This sort of defect wasn't checked systematically, but donors' levels deeper than 0.1 eV were 0.4 eV from measured ones on average, and anion vacancies' 0.6 eV; formation energies were 0.5 eV off for Schottky and Frenkel pairs, nearly all in halides, and a like calculation of neutral oxygen vacancies was 0.8 eV off."}}, "run_times": {"this_property": ["Our DFT code, r²SCAN single point, 2 runs (11 atoms): 8 s (48 k-points) and 16 s (135 k-points) on 4 vCPUs (AMD EPYC).", "Our DFT code, r²SCAN single point with band energies (11 atoms, 81 k-points, bands at 102 k-points): 15 s on 16 vCPUs (AMD EPYC).", "Our DFT code, r²SCAN single point with band energies, 2 runs (11 atoms, 81 k-points): 17 s (bands at 4 k-points) and 24 s (bands at 41 k-points) on 4 vCPUs.", "Our DFT code, HSE06 single point with band energies (11 atoms, 81 k-points, bands at 7 k-points): 3.1 min on 16 vCPUs (Intel Xeon).", "Our DFT code, HSE06 single point (11 atoms, 81 k-points): 1.7 min on 16 vCPUs (Intel Xeon).", "Our DFT code, r²SCAN DFPT Γ-point phonons, permittivity and Born charges with their ground state (11 atoms, 135 k-points, further k-points of its own for the field's response): 3.1 min on 16 vCPUs (Intel Xeon).", "Our DFT code, r²SCAN DFPT Γ-point phonons with their ground state (11 atoms, 640 k-points): 7.6 min on 16 vCPUs (Intel Xeon).", "pydefect, finite-size charge corrections, 16 runs: 2 to 3 s each on 4 vCPUs (AMD EPYC), summing to 41 s.", "Its runs, timed or not, include those on the perfect crystal, and any on an element, but not those behind its hull of competing phases."]}}